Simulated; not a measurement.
{"formula": "Li6CrH8", "space_group": "Fm-3m", "property": "orbital make-up of the electronic states", "method": {"name": "r²SCAN, with Löwdin's projections of the states", "program": "our DFT code", "known_error": "In our tests on 61 crystals, our DFT code and VASP agreed within 0.05 eV on a centre and 1 point on a share nine times in ten, but another choice of orbitals often changes a share by 10 to 60% of itself, and typically moves a centre by 0.1 eV, or by 0.3 for an early metal's d and 0.7 for a metal's p."}, "notes": ["Our DFT code projects the states on free atoms' orbitals, made orthogonal by Löwdin's method, and our own script averages over energy, so counts and shares are approximate.", "A shell's centre is the mean energy of the middle 80% of its filled states, over all its element's atoms, and its marks are the means around their 10% and 90% points. Its count includes its share of the bonds, so a formally empty shell has one too.", "Energies are from the Fermi level, and states are counted down to −12 eV, or −17 for Cr 3d. A shell may have gaps between its marks, so its centre is a mean and needn't be a level. Weight in a distant band can pull a mark far out, and the centre too.", "Densities of states are of both spins, and are converged to about 5%, except beside narrow peaks and in dips. Those at the Fermi level are averaged over about 0.1 eV, so beside a steep edge they take in its tail.", "The rest of the states lies in shells that aren't named, such as most elements' outer s, or in no orbital, as between the atoms. Most metals' empty p shells aren't projected on, so their neighbours' counts and shares take in part of that weight.", "The remaining notes are on the crystal's structure and ground state.", "r²SCAN can give a metal moments that are too large, or that the real one lacks, and can choose the wrong order.", "r²SCAN puts the magnetic metals Cr, Fe and Co too low in energy beside many of their compounds, so this crystal's energy above the hull may be too high."], "values": {"filled_shells": {"Cr 3d": {"electrons_per_atom": 4.9, "centre_eV": -3.74, "lower_mark_eV": -5.8, "upper_mark_eV": -1.8}, "H 1s": {"electrons_per_atom": 1.5, "centre_eV": -5.46, "lower_mark_eV": -7.3, "upper_mark_eV": -3.9}}, "states_at_the_fermi_level_per_eV_per_atom": 0.1, "mean_states_per_eV_per_atom_in_ranges_from_the_fermi_level": {"−1.5 to 0 eV": 0.044, "−0.3 to 0 eV": 0.078, "0 to 0.3 eV": 0.11, "0 to 1.5 eV": 0.2}, "shares_at_the_fermi_level_percent": {"Cr 3d": 44, "H 1s": 31, "the rest": 25}, "states_at_the_fermi_level_per_eV_per_atom_of_its_element": {"Cr 3d": 0.66, "H 1s": 0.058}}, "structure": {"cell": {"a": 8.092}, "sites": [["Li", "24d", 0, 0.25, 0.25], ["Cr", "4a", 0, 0, 0], ["H", "8c", 0.25, 0.25, 0.25], ["H", "24e", 0.2255, 0, 0]], "relaxed_in": "r²SCAN", "starting_structure": "a calculated one, made by putting other elements into a structure from the Materials Project or the Crystallography Open Database and relaxing it with the learned potential PET-OMat"}, "ground_state": {"method": "r²SCAN", "program": "our DFT code", "energy_above_hull_meV_per_atom": 41, "magnetic_order": "ferromagnetic"}, "notes_on_the_results": {"notes": ["Within 1.5 eV of the Fermi level the density of states, per eV and atom and averaged over about 0.1 eV, is highest (0.55) at +0.45 eV. It stays above half of that from +0.33 to +0.58 eV. Unaveraged, it is under 0.002, as in a gap or a very light band, from about −2.79 to −1.14 eV.", "The remaining notes are on the crystal's structure and ground state.", "The ground state's Fermi level lies about 1.2 eV above a gap of about 1.7 eV, with 1 electron between them for every 15 atoms."]}, "run_times": {"this_property": ["Our DFT code, r²SCAN single point with density of states (15 atoms, 8×8×8 k-mesh, 14×14×14 k-mesh for the density of states, spin-polarised): 21 s on 16 vCPUs (Intel Xeon)."]}}